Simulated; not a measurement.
{"formula": "Ba2TiS4", "space_group": "Pnma", "property": "point defect", "of": {"defect": "interstitial H"}, "method": {"name": "DD-RSH-CAM supercell at one k-point, with the atoms held where r²SCAN+rVV10 left them after a search in PBEsol, and corrected for its size", "program": "Our DFT code for the hybrid's energies, with VASP 6.6.1 for the search and the defect's orbitals, our DFT code for the band gap and the permittivities, and pydefect 0.10.1 for the correction", "known_error": "Hydrogen's levels were 0.13 eV from measured ones on average in eight semiconductors. Those checks against measurement, and any on this hybrid's levels in the notes, took its energies from VASP, and weren't repeated with our DFT code's, which are used here."}, "notes": ["Charges from +1 to −1 were calculated, in a supercell of 56 atoms whose images lie 11.4 Å apart. There, at one mean-value k-point, away from Γ, VASP relaxed eleven defect structures with PBEsol, and then, with r²SCAN+rVV10, the best at each charge that the defect held. A relaxation stops, often at its first step in the second functional, once it is predicted to gain under 4 meV more in the first or 8 meV in the second, and that gain is counted. One that runs out of steps may have up to 50 meV left. The size correction (after Kumagai and Oba) uses a static permittivity of 12 to 20 by axis.", "Only its likeliest places were calculated, so a lower one may have been missed. Only the nearest neighbours are listed, so longer bonds may be left out.", "The remaining notes are on the crystal's structure and ground state.", "The gap in r²SCAN+rVV10 is typically 20 to 30% too narrow, by our tests."], "caution": "Some of these results are doubtful; see the notes after them.", "structure": {"cell": {"a": 9.083, "b": 6.815, "c": 12.329}, "sites": [["Ba", "4c", 0.0246, 0.25, 0.1734], ["Ba", "4c", 0.367, 0.25, 0.9168], ["Ti", "4c", 0.2721, 0.25, 0.5737], ["S", "4c", 0.0187, 0.25, 0.9067], ["S", "4c", 0.1927, 0.25, 0.4009], ["S", "8d", 0.1672, 0.5096, 0.6503]], "relaxed_in": "r²SCAN+rVV10", "starting_structure": "a measured one from the Crystallography Open Database"}, "values": {"host_band_gap_eV": 3.58, "stable_charges": [1, 0, -1], "transition_levels": [{"charges": "+1/0", "above_valence_band_eV": 2.21, "below_conduction_band_eV": 1.37}, {"charges": "0/-1", "above_valence_band_eV": 2.45, "below_conduction_band_eV": 1.13}]}, "ground_state": {"method": "r²SCAN+rVV10", "program": "our DFT code", "energy_above_hull_meV_per_atom": 0, "magnetic_order": "none"}, "notes_on_the_results": {"notes": ["VASP then ran DD-RSH-CAM on four of the defect's structures and on the perfect cell, with the atoms held. Those are the states that were stable in r²SCAN or might become so, and the hybrid hasn't tested any other charge. The valence-band top is the perfect cell's highest level, moved by r²SCAN's step from its k-point to the true top, and the gap of 3.6 eV is DD-RSH-CAM's by our DFT code. DD-RSH-CAM's share of exact exchange falls from 100% at short range to 19% at long range, which is the inverse of the crystal's electronic permittivity, and is half way between at 0.4 Å. Where a band edge is made of d levels whose shell isn't full, DD-RSH-CAM's gap can be far too wide: by 1 to 3 eV in the monoxides from MnO to NiO (Liu et al., 2020, J. Phys.: Condens. Matter 32, 015502). In our tests it is 0.7 eV too wide in TiO₂, whose shell is empty, and in LiCoO₂, whose cobalt has no moment, it is 6.5 eV where HSE06 gives 4.2. Our DFT code then ran each of VASP's DD-RSH-CAM supercells again, with its own PAW files, starting from VASP's spins, and sought no other spin. The hybrid's energies and forces, the potentials for its size corrections and the perfect cell's levels are all our DFT code's. VASP's runs give only the shapes and heights of the defect's orbitals, which decide whether a state counts, and the atoms' shares of the spin.", "As the Fermi level rises through the gap, the defect's charge goes from +1 to 0, then −1. (+1/0) lies 2.21 eV above the valence-band top and 1.37 eV below the conduction-band bottom. (0/−1) lies 2.45 eV above the valence-band top and 1.13 eV below the conduction-band bottom.", "Counting from the valence-band top, the study from r²SCAN+rVV10's energies, in HSE06's gap of 3.0 eV, has (+1/−1) at 1.96 eV. That puts (+1/−1) 1.00 eV below HSE06's conduction-band bottom.", "At a charge of +1, it has 1 S at 1.44 Å. At a charge of 0, with one unpaired electron and 93% of the atoms' spin on one Ti, it has 1 S at 1.39 Å. At a charge of −1, it has 1 Ti at 1.81 Å and 1 Ba at 2.59 Å.", "At a charge of 0, DD-RSH-CAM leaves a force of 0.7 eV/Å, net of any in the perfect cell, on an atom, so that state might gain up to some tenths of an eV by relaxing.", "The remaining notes are on the crystal's structure and ground state.", "Learned potentials relaxed some other structures of this formula and put them higher, and DFT didn't calculate them, so one may still be lower."]}, "run_times": {"this_property": ["Our DFT code, r²SCAN DFPT permittivity and Born charges with their ground state (28 atoms, 24 k-points, further k-points of its own for the field's response): 65 s on 16 vCPUs (AMD EPYC).", "Our DFT code, RPA@r²SCAN dielectric matrix at one q-point with its ground state (28 atoms, 2 k-points, 3,183 empty bands, 100 eV screening cutoff): 4.8 min on 16 vCPUs (AMD EPYC).", "Our DFT code, DD-RSH-CAM single point (28 atoms, 18 k-points): 3.8 min on 32 vCPUs (AMD EPYC).", "Our DFT code, DD-RSH-CAM's screened stand-in single point with band energies (28 atoms, 18 k-points, bands at 1 k-point): 4.7 min on 32 vCPUs (AMD EPYC).", "Our DFT code, r²SCAN single point (28 atoms, 18 k-points): 20 s on 4 vCPUs (AMD EPYC).", "Our DFT code, r²SCAN single point (28 atoms, 48 k-points): 13 s on 16 vCPUs (AMD EPYC).", "Our DFT code, r²SCAN single point with band energies, 2 runs (28 atoms, 18 k-points): 13 s (bands at 19 k-points) and 23 s (bands at 44 k-points) on 16 vCPUs (AMD EPYC).", "Our DFT code, HSE06 single point with band energies (28 atoms, 18 k-points, bands at 1 k-point): 3.7 min on 32 vCPUs (AMD EPYC).", "Our DFT code, r²SCAN single point with band energies (28 atoms, 32 k-points, bands at 4 k-points): 14 s on 16 vCPUs (AMD EPYC).", "Our DFT code, r²SCAN DFPT Γ-point phonons, permittivity and Born charges with their ground state (28 atoms, 24 k-points, further k-points of its own for the field's response): 1.8 min on 16 vCPUs (AMD EPYC).", "pydefect, finite-size charge corrections, 21 runs: 2 to 5 s each on 4 vCPUs, summing to 50 s.", "Our DFT code, DD-RSH-CAM single point of a supercell, 5 runs (1 k-point): from 2.5 min (57 atoms) to 41 min (57 atoms, spin-polarised) on 4 vCPUs (Intel Xeon), summing to 74 min.", "Its runs, timed or not, include those on the perfect crystal, and the semilocal search for the defect's structures."]}}